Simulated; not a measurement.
{"formula": "AgAuSe", "space_group": "Cc", "property": "spin–orbit splittings at the band edges", "method": {"name": "r²SCAN with spin–orbit coupling", "program": "dft", "known_error": "In our tests on 11 semiconductors with no atom heavier than tellurium, r²SCAN's split-off energies were typically 5% under the measured ones (in Carrier and Wei, arXiv:cond-mat/0403409), while its gaps are usually too narrow, and its spin splittings have had only one test against measurement (Sakano et al., arXiv:1205.3005)."}, "notes": ["The bands, and so the gap, were made self-consistent with spin–orbit coupling, with no atom moved.", "Coordinates of k are in the reciprocal axes of the conventional cell.", "The remaining notes are on the crystal's structure and ground state.", "r²SCAN+rVV10 puts Cu's and Ag's filled d levels too high, so such a compound's gap is typically 0.6 to 1.1 eV too narrow, and can close."], "structure": {"cell": {"a": 8.427, "b": 5.039, "c": 7.043, "beta": 97.39}, "sites": [["Ag", "4a", 0, 0.2031, 0], ["Au", "4a", 0.198, 0.4975, 0.285], ["Se", "4a", 0.2122, 0.1683, 0.5394]], "relaxed_in": "r²SCAN+rVV10", "starting_structure": "a calculated one from the Alexandria database"}, "values": {"r²SCAN_gap_without_the_coupling_eV": 1.26, "r²SCAN_gap_with_the_coupling_eV": 1.17, "valence_top_at": "near k = (0.39, 0.18, 0.19)", "conduction_bottom_at": "near k = (0.01, 0.12, 0)", "valence_spin_splitting_meV": 37, "conduction_spin_splitting_meV": 40}, "ground_state": {"method": "r²SCAN+rVV10", "program": "dft", "energy_above_hull_meV_per_atom": 78, "magnetic_order": "none"}, "notes_on_the_results": {"notes": ["Without the coupling, neither edge is a threefold level that lies clear of the other bands, so no split-off energy is given.", "Spins at the valence edge: the band's two branches lie 37 meV apart. The edge is a valley away from the k-points at which time reversal makes them meet, so it has no linear coefficient. Of such points the band comes nearest to the edge at the zone-boundary point k = (1, 0, 0), 166 meV lower, near which its branches part by 2αk, with α of 0.29 eV Å along [0 1 0] and next to nothing across it.", "Spins at the conduction edge: the band's two branches lie 40 meV apart. The edge lies 0.149 Å⁻¹ from Γ, where time reversal makes them meet, and 187 meV lower than the band there. That is more than the splitting, so the edge has been moved by something else, and no linear coefficient describes it. Close to Γ the band's branches part by 2αk, with α of 0.15 eV Å along [0 1 0], under 0.05 roughly along [0 0 1], and next to nothing at right angles to both, which doesn't count as the edge's.", "The remaining notes are on the crystal's structure and ground state.", "Another structure of this formula, one from Alexandria in space group C2/m, lies 57 meV per atom below the crystal."]}, "run_times": {"this_property": ["r²SCAN single point, 2 runs (6 atoms): 10 s (75 k-points) and 22 s (288 k-points) on 4 vCPUs (AMD EPYC).", "r²SCAN single point with band energies, 4 runs (6 atoms, 75 k-points): from 10 s (bands at 30 k-points) to 26 s (bands at 135 k-points) on 4 vCPUs (AMD EPYC), summing to 58 s.", "r²SCAN+SOC single point with band energies (6 atoms, 75 k-points, with a search for the band edges over many further k-points): 24 s on 16 vCPUs (AMD EPYC).", "Together these used 12 vCPU-minutes."]}}